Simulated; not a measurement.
{"formula": "TmNi2Al3", "space_group": "P6/mmm", "property": "surface energy and work function", "of": {"face": "(1 0 -1 0)", "termination": "half a plane of Al, with Ni at 1.07 Å beneath it as cut"}, "method": {"name": "r²SCAN on a slab", "program": "our DFT code", "known_error": "In our r²SCAN tests, work functions were 0.2 eV too low on average and up to 0.7 (37 faces of 16 crystals), and five elements' mean surface energies within 21% of measurement; compounds' are untested."}, "notes": ["The slab has no spin, so any moment that Ni would take up at the face is left out.", "The surface stress is rough: in our test on one face of a metal, it went from 0.8 to 1.9 N/m with the mesh and the thickness.", "The cut leaves half of one plane on each side, and a face that ends in a whole plane can have very different values.", "The cut breaks 22.3 Tm–Al (3.13 to 3.27 Å), 11.1 Al–Al (2.70 Å), 11.1 Ni–Al (2.47 Å) and 11.1 Tm–Ni (3.10 Å) bonds per nm², for the two new faces together.", "The slab is bare and stoichiometric. A learned potential (PET-OMat) chose its cut and starting positions, from which r²SCAN relaxed it. A reconstruction may have been missed, and no other thickness was tried.", "The remaining notes are on the crystal's structure and ground state.", "Tm is calculated as trivalent, with its 4f electrons held in the core, so their moment and levels are left out. Its PAW file is pslibrary's, regenerated with an added f projector that was set by agreement with VASP."], "values": {"surface_energy_J_per_m2": 1.82, "work_function_eV": 4.38, "tensile_surface_stress_averaged_over_directions_N_per_m": 1.4, "outer_atoms_move_out_from_slab_middle_A": {"Al": -0.1}}, "structure": {"cell": {"a": 8.892, "c": 4.037}, "sites": [["Tm", "1a", 0, 0, 0], ["Tm", "2d", "1/3", "2/3", 0.5], ["Ni", "6l", 0.1807, 0.3614, 0], ["Al", "3f", 0.5, 0, 0], ["Al", "6k", 0.2981, 0, 0.5]], "relaxed_in": "r²SCAN", "starting_structure": "a calculated one from the Materials Project", "slab": {"atoms": 72, "thickness_A": 15.4, "surface_cell": {"a": 8.07, "b": 8.89, "gamma": 90.0}}}, "ground_state": {"method": "r²SCAN", "program": "our DFT code", "energy_above_hull_meV_per_atom": 0, "magnetic_order_without_4f_moments": "none"}, "notes_on_the_results": {"notes": ["Another cut of this face gives 1.8 J/m², as the mean of its two sides."]}, "run_times": {"this_property": ["The learned potential PET-OMat, first guess at the structure, which DFT may not use (18 atoms): 8 s on 4 vCPUs (AMD EPYC).", "The learned potential PET-OMat, screening and relaxations of candidate slabs, 4 runs (at most 112 atoms): from 37 s (1 face) to 4.4 min (9 faces) on 16 vCPUs, summing to 8.2 min.", "Our DFT code, r²SCAN relaxation in a fixed cell, 5 runs (cell with vacuum): from 33 s (54 atoms, 25 k-points, 4 steps) to 3.3 min (108 atoms, 15 k-points, 6 steps) on 16 vCPUs (AMD EPYC), summing to 7.1 min.", "Our DFT code, r²SCAN single point, 10 runs: from 13 s (18 atoms, 833 k-points) to 2.9 min (108 atoms, 28 k-points, cell with vacuum) on 16 vCPUs, summing to 12 min.", "Together these used 7.2 vCPU-hours.", "These runs were for 5 cuts of its faces together."]}}